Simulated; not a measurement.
{"formula": "Ag2ZnSiTe4", "space_group": "I-4", "property": "shifts of the vibrations at Γ with pressure", "method": {"name": "harmonic modes at Γ, from force constants by displacements in r²SCAN+rVV10, in cells with 2% less and more volume, with the shape and atoms relaxed", "program": "The DFT code, with our own scripts for the modes and their slopes", "known_error": "In our tests on 14 insulators without moments, half of 62 measured slopes, all under 10 cm⁻¹ per GPa, were met within 0.4, and nine in ten within 1.1."}, "notes": ["A Grüneisen parameter is −d ln ν/d ln V, and a slope is that times the frequency over the bulk modulus, both at zero pressure and 0 K.", "Under 50 cm⁻¹ neither a Grüneisen parameter nor a slope counts as a value, since a small error in the forces can change them much.", "In our tests, two codes' Grüneisen parameters differed by up to 0.15 for lines above 170 cm⁻¹, and mostly by up to 0.4 for those from 90 to 150, and none under 90 was compared. For a line near 90 cm⁻¹ that pressure softens fast, they were −5.9 and −4.4.", "Polar modes are taken at their transverse frequencies.", "The values leave out spin–orbit coupling.", "The remaining notes are on the crystal's structure and ground state.", "r²SCAN+rVV10 puts Cu's and Ag's filled d levels too high, so such a compound's gap is typically 0.6 to 1.1 eV too narrow, and can close.", "With spin–orbit coupling a gap in r²SCAN+rVV10 is usually too narrow, so it needn't be nearer the real one than the gap without."], "structure": {"cell": {"a": 6.303, "c": 11.816}, "sites": [["Ag", "2a", 0, 0, 0], ["Ag", "2c", 0, 0.5, 0.25], ["Zn", "2b", 0, 0, 0.5], ["Si", "2d", 0, 0.5, 0.75], ["Te", "8g", 0.2243, 0.2593, 0.6269]], "relaxed_in": "r²SCAN+rVV10", "starting_structure": "a calculated one, made by putting other elements into a structure from the Materials Project or the Crystallography Open Database and relaxing it with the learned potential PET-OMat"}, "values": {"highest_mode_slope_cm-1_per_GPa": 6.9, "highest_mode_gruneisen_parameter": 1.03, "least_gruneisen_parameter_of_modes_from_50_cm-1": -0.2, "modes": [{"frequency_cm-1": 25, "symmetry": "E", "allowed_in": "Raman and infrared", "gruneisen_parameter": null, "slope_cm-1_per_GPa": null, "kinetic_energy_and_motion": "Ag 52%, Te 43%"}, {"frequency_cm-1": 50, "symmetry": "B", "allowed_in": "Raman and infrared", "gruneisen_parameter": null, "slope_cm-1_per_GPa": null, "kinetic_energy_and_motion": "Ag 46%, Te 32%, Zn 21%"}, {"frequency_cm-1": 61, "symmetry": "B", "allowed_in": "Raman and infrared", "gruneisen_parameter": 0.5, "slope_cm-1_per_GPa": 0.6, "kinetic_energy_and_motion": "Ag 65%, Te 29%"}, {"frequency_cm-1": 71, "symmetry": "E", "allowed_in": "Raman and infrared", "gruneisen_parameter": -0.2, "slope_cm-1_per_GPa": -0.2, "kinetic_energy_and_motion": "Te 53%, Ag 23%, Zn 18%"}, {"frequency_cm-1": 115, "symmetry": "E", "allowed_in": "Raman and infrared", "gruneisen_parameter": 2.4, "slope_cm-1_per_GPa": 5.5, "kinetic_energy_and_motion": "Ag 56%, Te 34%"}, {"frequency_cm-1": 125, "symmetry": "A", "allowed_in": "Raman", "gruneisen_parameter": 1.6, "slope_cm-1_per_GPa": 3.9, "kinetic_energy_and_motion": "Te 100%"}, {"frequency_cm-1": 128, "symmetry": "A", "allowed_in": "Raman", "gruneisen_parameter": 1.6, "slope_cm-1_per_GPa": 4.1, "kinetic_energy_and_motion": "Te 100%"}, {"frequency_cm-1": 131, "symmetry": "B", "allowed_in": "Raman and infrared", "gruneisen_parameter": 1.7, "slope_cm-1_per_GPa": 4.4, "kinetic_energy_and_motion": "Te 46%, Ag 34%, Zn 18%"}, {"frequency_cm-1": 133, "symmetry": "B", "allowed_in": "Raman and infrared", "gruneisen_parameter": 1.8, "slope_cm-1_per_GPa": 4.8, "kinetic_energy_and_motion": "Te 71%, Ag 27%"}, {"frequency_cm-1": 140, "symmetry": "E", "allowed_in": "Raman and infrared", "gruneisen_parameter": 2.3, "slope_cm-1_per_GPa": 6.3, "kinetic_energy_and_motion": "Te 57%, Ag 41%"}, {"frequency_cm-1": 151, "symmetry": "A", "allowed_in": "Raman", "gruneisen_parameter": 1.3, "slope_cm-1_per_GPa": 3.8, "kinetic_energy_and_motion": "Te 100%"}, {"frequency_cm-1": 181, "symmetry": "E", "allowed_in": "Raman and infrared", "gruneisen_parameter": 2.01, "slope_cm-1_per_GPa": 7.2, "kinetic_energy_and_motion": "Zn 60%, Te 39%; stretches Zn–Te"}, {"frequency_cm-1": 181, "symmetry": "B", "allowed_in": "Raman and infrared", "gruneisen_parameter": 1.94, "slope_cm-1_per_GPa": 7.0, "kinetic_energy_and_motion": "Te 49%, Zn 49%; stretches Zn–Te"}, {"frequency_cm-1": 336, "symmetry": "E", "allowed_in": "Raman and infrared", "gruneisen_parameter": 1.11, "slope_cm-1_per_GPa": 7.4, "kinetic_energy_and_motion": "Si 89%; stretches Si–Te"}, {"frequency_cm-1": 338, "symmetry": "B", "allowed_in": "Raman and infrared", "gruneisen_parameter": 1.03, "slope_cm-1_per_GPa": 6.9, "kinetic_energy_and_motion": "Si 89%; stretches Si–Te"}], "bulk_modulus_GPa": 50, "percent_change_of_axes_for_1_percent_of_volume": {"a": 0.3, "c": 0.39}}, "ground_state": {"method": "r²SCAN+rVV10", "program": "dft", "energy_above_hull_meV_per_atom": 1, "magnetic_order": "none"}, "notes_on_the_results": {"notes": ["A separate calculation of its harmonic spectrum, by frozen waves, found no imaginary mode at its own wavevectors."]}, "run_times": {"this_property": ["r²SCAN+rVV10 relaxation in a fixed cell, 7 runs (8 atoms, 200 k-points): from 9 s (3 steps) to 16 s (4 steps) on 16 vCPUs (AMD EPYC), summing to 82 s.", "r²SCAN+rVV10 finite-difference Γ-point phonons with their ground state, 4 runs (8 atoms): from 87 s (5×5×5 k-mesh) to 5.0 min (432 k-points) on 16 vCPUs (AMD EPYC), summing to 15 min.", "Together these used 4.3 vCPU-hours."]}}